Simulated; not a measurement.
{"formula": "Zn2Ga", "space_group": "Pnma", "property": "plasma frequency and Fermi velocity", "method": {"name": "r²SCAN", "program": "The DFT code and BoltzTraP2 26.3.1", "known_error": "In our tests on 28 metals, its plasma frequencies missed the measured ones by 13% in the median and were mostly too high, most of all in the magnets Fe and FeSn, at 1.7 and 2.6 times the measured."}, "notes": ["BoltzTraP2 interpolated the bands from 470 irreducible k-points. The sums over the Fermi surface are at 300 K, without spin–orbit coupling. The plasma frequency is Drude's, unscreened. All electrons are taken to have one mean free path λ, which isn't calculated. Correlations that make electrons heavier are left out."], "caution": "The crystal's structure or ground state is in some doubt; see the notes after the results.", "values": {"plasma_frequency_eV": 8.32, "rms_fermi_velocity_1e5_m_per_s": 13.7, "resistivity_times_mean_free_path_1e-16_ohm_m2": 10.4, "lowest_plasma_frequency_eV": 6.08, "highest_plasma_frequency_eV": 9.31, "resistivity_times_mean_free_path_along_best_axis_1e-16_ohm_m2": 8.43, "resistivity_times_mean_free_path_along_worst_axis_1e-16_ohm_m2": 17.8}, "structure": {"cell": {"a": 6.772, "b": 3.816, "c": 7.404}, "sites": [["Zn", "4c", 0.1073, 0.25, 0.0844], ["Zn", "4c", 0.119, 0.25, 0.7475], ["Ga", "4c", 0.1508, 0.25, 0.4172]], "relaxed_in": "r²SCAN", "starting_structure": "a calculated one from the Alexandria database"}, "ground_state": {"method": "r²SCAN", "program": "dft", "energy_above_hull_meV_per_atom": 55, "magnetic_order": "none"}, "notes_on_the_results": {"notes": ["The plasma frequency is 9.31 eV along a, 9.16 along b and 6.08 along c, with a root mean square of 8.32. On their own k-mesh, these sums have 0.23 states per eV and atom at the Fermi level.", "The resistivity times λ is 8.43 × 10⁻¹⁶ Ω m² along a, 8.73 along b and 17.8 along c, with a harmonic mean of 10.4.", "The remaining notes are on the crystal's structure and ground state.", "The crystal's relaxation moved far from the starting structure."]}, "run_times": {"this_property": ["r²SCAN single point with band energies, 5 runs (12 atoms, 224 k-points): from 10 s (bands at 81 k-points) to 18 s (bands at 470 k-points) on 16 vCPUs (AMD EPYC), summing to 72 s.", "BoltzTraP2, band interpolation and Boltzmann transport, 3 runs (12 atoms, 8 bands): from 20 s (196 irreducible k-points) to 26 s (81 irreducible k-points) on 4 vCPUs (Intel Xeon), summing to 71 s.", "Together these used 24 vCPU-minutes."]}}